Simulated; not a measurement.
{"formula": "SrAuAl", "space_group": "P2_13", "property": "electron–phonon coupling and superconductivity", "method": {"name": "Harmonic phonons and their coupling to the electrons by linear response in r²SCAN, without spin–orbit coupling, and then the isotropic Eliashberg equations, with an assumed μ* of 0.13, the conventional value (arXiv:cond-mat/9604124), which we take at the phonons' root mean square energy", "program": "dft", "known_error": "In our tests on 39 superconductors it gave 0.3 to 5.5 times the measured transition temperature, and typically 1.3 times, on 20 its λ was typically 1.5 times the value inferred from experiment, and a few metals that hardly superconduct, or don't, got transitions of up to 12 K."}, "notes": ["The mesh of phonons stands for a supercell 12 Å wide. The electrons' smearing of 0.4 eV, with which the phonons were calculated, can hide a weak charge-density wave. For the sums over the Fermi surface, the phonons and their coupling were interpolated onto a much denser mesh.", "Spin–orbit coupling is left out, which may matter with Au.", "A transition temperature of zero means that none was found down to 0.1 K."], "caution": "Some of these results are doubtful; see the notes after them.", "structure": {"cell": {"a": 6.829}, "sites": [["Sr", "4a", 0.1062, 0.1062, 0.1062], ["Au", "4a", 0.8291, 0.8291, 0.8291], ["Al", "4a", 0.4098, 0.4098, 0.4098]], "relaxed_in": "r²SCAN", "starting_structure": "a calculated one from the Alexandria database"}, "values": {"electron_phonon_coupling_lambda": 0.18, "lambda_by_the_element_that_moves": {"Sr": 0.05, "Au": 0.08, "Al": 0.06}, "three_lowest_branches_share_of_lambda_percent": 21, "most_strongly_coupled_share_of_the_zone_that_gives_half_of_lambda_percent": 43, "superconducting_temperature_K": 0.0, "superconducting_temperature_at_other_mu_star_K": {"0.10": 0, "0.16": 0}, "superconducting_temperature_anisotropic_K": 0.0, "sommerfeld_coefficient_with_phonon_enhancement_mJ_per_K2_per_mol_of_formula_units": 1.8, "states_of_both_spins_at_fermi_level_per_eV_per_atom": 0.22, "plasma_energy_eV": 2.6, "root_mean_square_fermi_speed_1e6_m_per_s": 0.55, "coupling_weighted_logarithmic_mean_phonon_energy_meV": 10, "coupling_weighted_root_mean_square_phonon_energy_meV": 17, "lambda_times_mean_square_phonon_energy_meV2": 50, "phonon_energy_below_which_half_of_lambda_lies_meV": 10, "highest_phonon_energy_meV": 39}, "ground_state": {"method": "r²SCAN", "program": "dft", "energy_above_hull_meV_per_atom": 0, "magnetic_order": "none"}, "notes_on_the_results": {"notes": ["The density of states is averaged over much less than 0.1 eV, and a mean over that range differs from it.", "With an eighth of the points on the mesh for the Fermi surface, λ comes out 1% lower. The full mesh's density of states is within 3% of the converged one. The phonons' own mesh wasn't refined. At q = (0.5, 0, 0) and q = (0.5, 0.5, 0.5) in the reciprocal axes of the cell that is given, where a distortion would double the primitive cell, the phonons are merely interpolated, so an instability there could be missed."]}, "run_times": {"this_property": ["r²SCAN single point, 2 runs (12 atoms): 10 s (32 k-points) and 23 s (250 k-points) on 4 vCPUs (Intel Xeon).", "r²SCAN relaxation (12 atoms, 128 k-points, 4 steps): 12 s on 16 vCPUs (Intel Xeon).", "r²SCAN DFPT electron–phonon coupling with its ground state, Boltzmann resistivity and Eliashberg equations (12 atoms, 108 k-points, 4-point q-mesh, 2,048-point fine k- and q-mesh): 35 min on 60 vCPUs (Intel Xeon).", "Together these used 35 vCPU-hours."]}}